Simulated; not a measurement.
{"formula": "Cu2ZnSiTe4", "space_group": "I-42m", "property": "point defect", "of": {"defect": "Li on Zn's site"}, "method": {"name": "r²SCAN+rVV10 supercell at one k-point, searched from several starting structures in PBEsol, corrected for its size, and set against HSE06's band edges, with the energies of the states that are stable or nearly so from a larger supercell of 128 atoms", "program": "VASP 6.6.1, with our DFT code for the band edges and the permittivity, and pydefect 0.10.1 for the correction", "known_error": "Twenty-four acceptors' levels were 0.26 eV from measured ones on average, and mostly too deep; formation energies were 0.5 eV off for Schottky and Frenkel pairs, nearly all in halides, and a like calculation of neutral oxygen vacancies was 0.8 eV off; those tests had no larger supercell, with which 21 acceptors' error fell from 0.22 to 0.16 eV."}, "notes": ["Charges from +1 to −1 were calculated, in a supercell of 48 atoms whose images lie 11.1 Å apart. There, at one mean-value k-point, away from Γ, VASP relaxed seven defect structures with PBEsol, and then, with r²SCAN+rVV10, the best at each charge that the defect held. A relaxation stops, often at its first step in the second functional, once it is predicted to gain under 4 meV more in the first or 8 meV in the second, and that gain is counted. One that runs out of steps may have up to 50 meV left. The size correction (after Kumagai and Oba) uses a static permittivity of 12.6 to 12.7 by axis.", "Only the nearest neighbours are listed, so longer bonds may be left out.", "The remaining notes are on the crystal's structure and ground state.", "r²SCAN+rVV10 puts Cu's and Ag's filled d levels too high, so such a compound's gap is typically 0.6 to 1.1 eV too narrow, and can close.", "With spin–orbit coupling a gap in r²SCAN+rVV10 is usually too narrow, so it needn't be nearer the real one than the gap without."], "structure": {"cell": {"a": 5.947, "c": 11.842}, "sites": [["Cu", "4d", 0, 0.5, 0.25], ["Zn", "2a", 0, 0, 0], ["Si", "2b", 0, 0, 0.5], ["Te", "8i", 0.2422, 0.2422, 0.3703]], "relaxed_in": "r²SCAN+rVV10", "starting_structure": "a calculated one from the Materials Project"}, "values": {"host_band_gap_eV": 1.03, "stable_charges": [0, -1], "transition_levels": [{"charges": "0/-1", "above_valence_band_eV": 0.04, "below_conduction_band_eV": 0.99, "kind": "shallow acceptor"}], "formation_energy_with_fermi_level_at_valence_band_top_eV": {"0": 0.42, "-1": 0.46}, "formation_energy_with_fermi_level_in_mid_gap_eV": -0.05, "growth_for_these_energies": {"favours_the_defect": "most", "chemical_potentials_from_elements_at_0_K_eV": {"Li": -1.77, "Zn": -0.92}, "in_equilibrium_with": ["the phases into which the crystal would decompose, in its place", "solid ZnTe from the Materials Project", "solid Cu₃SiTe₄ from Alexandria", "solid LiSiTe₂ (structure by analogy)"]}}, "ground_state": {"method": "r²SCAN+rVV10", "program": "our DFT code", "energy_above_hull_meV_per_atom": 11, "magnetic_order": "none"}, "notes_on_the_results": {"notes": ["Aligned by the mean electrostatic potential, HSE06's valence-band top lies 0.42 eV below r²SCAN+rVV10's, and its conduction-band bottom 0.11 eV above r²SCAN+rVV10's, whose gap is 0.50 eV with the supercell's settings. These values leave out spin–orbit coupling, which narrows the ground state's gap by 0.17 eV. Unless it is said below, a deep level stays put while those edges move, so its depth changes by that edge's shift.", "With r²SCAN+rVV10, VASP also relaxed the states that are stable or nearly so in a larger supercell, of 128 atoms whose images lie 16.8 Å apart, and corrected them likewise. That changed their energies by +0.02 eV at −1. The results include those changes, while the structures and any other state's energy are the first cell's. Counting from the valence-band top, the first cell alone gave (0/−1) shallow, about 0.039 eV from the valence-band top by a hydrogen-like model.", "The level (0/−1) is shallow: no deeper state of its hole was found by a search that began in PBEsol, and a hydrogen-like model with a calculated band mass of 0.46 free-electron masses binds it by roughly 0.039 eV.", "At a charge of −1, it has 4 Te at 2.70 Å, where Zn had 4 Te at 2.66 Å.", "These energies put the crystal 11 meV per atom above its competing phases of other formulas, which is within the functional's error, so it is taken as level with them, which narrows the chemical potentials' range or fixes them.", "With the Fermi level less than 0.57 eV below the conduction-band bottom its energy is below zero, so it would form until it had pushed the Fermi level back."]}, "run_times": {"this_property": ["Our DFT code, r²SCAN single point, 2 runs (8 atoms): 11 s (200 k-points) and 14 s (75 k-points) on 4 vCPUs (Intel Xeon).", "Our DFT code, r²SCAN single point with band energies, 3 runs (8 atoms): from 9 s (5×5×5 k-mesh, bands at 4 k-points) to 24 s (147 k-points, bands at 70 k-points) on 4 vCPUs (Intel Xeon 6975P-C), summing to 44 s.", "Our DFT code, HSE06 single point with band energies (8 atoms, 75 k-points, bands at 3 k-points): 61 s on 16 vCPUs (AMD EPYC).", "Our DFT code, r²SCAN DFPT Γ-point phonons, permittivity and Born charges with their ground state (8 atoms, 200 k-points, further k-points of its own for the field's response): 5.5 min on 4 vCPUs (Intel Xeon Platinum 8488C).", "pydefect, finite-size charge corrections, 7 runs: 2 s each on 4 vCPUs, summing to 14 s.", "Its runs, timed or not, include those on the perfect crystal, and any on an element, but not those behind its hull of competing phases."]}}